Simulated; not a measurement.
{"material": "amorphous SiO₂/largely crystalline HfO₂ with an oxide layer of 75% Al and 25% Ho", "family": "dipole layers between amorphous silica and largely crystalline hafnia", "design": {"dopant": "Al", "codopant": "Ho", "share": 25}, "added_cations_1e14_per_cm2": {"Al": 5.44, "Ho": 1.81}, "method": "Learned potentials made this structure. NEP89 quenched the two films, and PET-MAD relaxed them, and then, with every mass set to 25 u, melted the middle of the stack at 5000 K, held it at 3200 K for 4.5 ps, cooled it to 1400 K in 9 ps and then to 100 K, and relaxed it. r²SCAN in our DFT code at 500 eV (PAW, Γ point, dipole correction) then relaxed it for up to 12 steps, towards 0.12 eV/Å. Atoms tagged 0 stayed where the potentials put them, and those tagged 2 moved as one body. The undoped stacks' and crystalline oxides' values were calculated beforehand in our DFT code, with the same PAW files. A threshold shift is the vacuum step of a blank, which is the same stack with a layer of HfO₂, less this stack's. The learned potential is poor for open 4f shells, so it melted Y in place of Ho, and only the DFT relaxation tells the two apart. There Ho is trivalent, with its 4f electrons held in the core, so their levels are left out of the gap.", "check_against_measurements": "This method missed its check: for six elements, differences between mean shifts were 0.32 V off, where 0.25 was allowed and predicting no change gives 0.44. That supports a large change's direction, and not its size. The other quantities are unchecked. Measured with Al alone, in other stacks: +40 mV for each 10¹⁴/cm² (Suarez-Segovia et al., IEEE Electron Device Letters), and +0.12 V for 0.56 nm of its oxide (Zheng et al., IEEE Transactions on Electron Devices, 2022). No measured shift was compared for Ho.", "limits": "There is no silicon channel, gate metal or fixed charge, and the layer was put at the interface by hand. The potentials have no explicit long-range electrostatics. PET-MAD's energies favour large dipoles more than r²SCAN's do, so it probably exaggerates differences between layers. The slab's free faces can set its gap. The melt's height is fixed by an assumed volume for each oxide, which the added thickness mostly repeats.", "note": "This is one small glass. Its step scatters from glass to glass by 0.6 to 1.2 V, depending on the layer, so only the mean of many is a prediction. A state's shares are as our DFT code divides it among the atoms, and another division would give other shares.", "caution": "Some of these results are doubtful; see the notes after them.", "zero_of_the_shifts": "The blank only adds HfO₂ to HfO₂, which should shift nothing, yet its vacuum step lies 0.26 ± 0.05 V from that of the stack with no layer, for an unknown cause. So the zero of these shifts is unsure by about that much, and those from the blank were mostly more negative than the measured ones.", "threshold_shift_of_all_cells_V": {"mean": 0.084, "standard_error": 0.072, "cells": 127, "mean_from_the_stack_with_no_layer": 0.348}, "r2SCAN": {"vacuum_step_hafnia_less_silica_eV": -2.58, "slab_gap_eV": 3.476, "highest_filled_state_shares": {"Si": 0.02, "O": 0.96, "Hf": 0.01, "Ho": 0.01, "Al": 0.0}, "lowest_empty_state_shares": {"Si": 0.0, "O": 0.4, "Hf": 0.59, "Ho": 0.0, "Al": 0.0}, "threshold_shift_V": 1.187, "largest_force_left_eV_per_angstrom": 0.101, "dopants": {"Al": {"effective_coordination_number": 4.44, "oxygen_bond_angstrom": 1.811, "share_of_its_oxygens_on_Si": 0.36, "share_of_its_oxygens_on_Hf": 0.68}, "Ho": {"effective_coordination_number": 4.93, "oxygen_bond_angstrom": 2.219, "share_of_its_oxygens_on_Si": 0.5, "share_of_its_oxygens_on_Hf": 0.62}}, "Si_O_Si_bridges": 40, "oxygens_on_one_Si": 16, "O_O_bonds": 0}, "structure_from_the_learned_potentials": {"cell_angstrom": [10.5, 10.5, 28.0], "elements": "Si O O O O O O O O O Si Si O Si O O O O O Si O O Si Si Si O O Si O O O O O Si Si Si Si O O O Si O Si O O Si O Si O O O O O O O Si Si O O Si O Si Si O O Si O O O O O Si Hf Hf O Hf Hf O O O Hf O Hf O O O O O O O O O O O Hf Hf O O O O O O O O O O O Hf O O O Hf O Hf Hf O Hf O O Hf O Hf Hf O O Hf O O Hf O O Hf Hf O Hf O O O Hf O Hf O O Hf O O O O O Ho Al O O Al O O Al O Al Ho O Al O Al", "tags": "01001000000011111010000110011010001111010101011010101011001001100001111011121212221222222221112211222112122112121211121212221112211121211112122111111111111111111111", "positions_angstrom": [[1.001, 0.464, 6.02], [0.926, 9.057, 9.546], [0.733, 9.462, 5.394], [10.414, 1.648, 5.679], [2.438, 0.582, 14.574], [9.079, 9.995, 8.358], [3.467, 5.588, 7.233], [7.79, 6.24, 5.032], [2.524, 7.428, 5.407], [0.857, 7.606, 7.345], [3.625, 1.691, 6.484], [9.263, 5.832, 5.615], [2.076, 10.207, 11.55], [3.382, 9.82, 14.573], [6.561, 4.511, 15.692], [0.574, 1.561, 12.674], [4.715, 1.773, 9.808], [1.061, 4.887, 7.582], [1.648, 3.329, 14.604], [0.24, 6.236, 7.975], [2.949, 3.075, 6.971], [9.174, 3.035, 7.712], [0.988, 7.881, 5.743], [6.784, 3.761, 10.835], [3.827, 2.999, 10.336], [4.939, 6.402, 5.084], [7.831, 2.153, 5.654], [1.388, 1.186, 11.36], [0.032, 6.302, 9.634], [4.55, 7.909, 7.164], [4.704, 9.648, 9.888], [6.599, 3.22, 7.712], [0.977, 0.293, 7.626], [2.572, 4.368, 7.845], [5.743, 3.038, 15.663], [0.15, 10.339, 8.936], [10.178, 6.622, 11.261], [7.255, 9.106, 10.209], [10.41, 6.859, 5.022], [5.713, 7.907, 11.901], [3.802, 6.824, 6.199], [7.511, 2.456, 10.053], [9.294, 2.764, 6.088], [7.547, 4.721, 9.65], [5.089, 1.95, 5.816], [5.741, 8.494, 10.407], [3.021, 4.025, 9.349], [7.906, 3.385, 8.689], [2.608, 2.309, 11.178], [3.947, 0.714, 7.717], [3.019, 5.629, 14.811], [9.305, 6.053, 7.239], [0.363, 1.032, 10.053], [6.349, 5.993, 7.194], [0.086, 5.473, 12.364], [2.864, 4.067, 15.315], [7.565, 9.588, 8.688], [6.233, 4.165, 5.257], [0.523, 7.936, 11.778], [6.339, 5.727, 5.588], [6.504, 0.295, 8.462], [4.965, 0.458, 8.947], [1.704, 8.726, 10.963], [2.498, 0.951, 5.572], [7.126, 8.416, 7.669], [6.422, 2.822, 6.125], [9.533, 4.225, 5.363], [8.631, 7.024, 11.535], [5.593, 7.186, 9.459], [9.25, 3.526, 14.377], [2.97, 7.737, 11.052], [5.906, 7.376, 7.899], [1.88, 2.719, 18.793], [8.792, 8.038, 18.893], [3.563, 9.301, 16.17], [8.84, 7.099, 22.549], [5.4, 8.238, 18.795], [1.836, 8.353, 20.964], [3.354, 4.248, 19.398], [1.839, 0.378, 21.159], [3.589, 9.765, 21.448], [5.338, 8.353, 20.966], [8.778, 2.784, 18.818], [0.092, 5.949, 22.972], [3.588, 3.142, 22.919], [8.839, 5.626, 21.163], [0.089, 8.389, 22.921], [5.337, 3.102, 20.963], [7.085, 3.141, 22.919], [7.088, 8.391, 22.924], [3.59, 0.702, 22.973], [0.029, 6.912, 19.056], [3.725, 7.042, 18.89], [0.232, 4.187, 19.128], [3.589, 4.514, 21.448], [0.089, 9.764, 21.451], [9.126, 3.804, 17.062], [2.781, 8.447, 13.886], [0.089, 3.141, 22.917], [7.088, 0.702, 22.978], [1.839, 3.104, 20.963], [7.2, 4.272, 19.118], [0.017, 1.676, 18.861], [3.59, 5.951, 22.975], [1.884, 6.354, 17.5], [8.838, 8.353, 20.966], [5.341, 0.378, 21.159], [10.49, 0.162, 17.414], [7.104, 9.507, 19.397], [5.338, 5.628, 21.16], [3.764, 1.792, 19.062], [7.088, 9.764, 21.453], [10.357, 1.287, 15.58], [1.84, 7.098, 22.546], [3.871, 0.393, 17.552], [5.84, 7.355, 16.954], [7.422, 7.356, 13.077], [8.838, 0.377, 21.164], [7.665, 8.781, 14.405], [5.339, 1.849, 22.547], [6.987, 6.972, 19.15], [8.839, 1.849, 22.548], [5.338, 7.099, 22.549], [7.087, 5.952, 22.973], [8.719, 9.489, 17.504], [5.967, 8.74, 15.369], [5.837, 9.98, 17.293], [0.089, 0.702, 22.973], [1.84, 1.851, 22.546], [3.629, 9.579, 19.081], [0.144, 9.491, 19.327], [10.418, 5.46, 17.486], [7.087, 4.515, 21.448], [1.972, 1.057, 17.457], [0.09, 4.514, 21.447], [5.296, 2.147, 16.976], [8.742, 6.54, 17.35], [7.059, 2.362, 14.917], [6.885, 5.68, 17.462], [1.842, 5.629, 21.156], [1.708, 8.056, 18.824], [3.585, 8.392, 22.918], [8.838, 3.103, 20.964], [5.353, 3.078, 18.88], [2.549, 3.976, 17.001], [6.967, 1.708, 19.064], [4.312, 3.325, 14.955], [5.629, 7.127, 14.225], [0.207, 5.84, 15.442], [3.9, 6.91, 12.786], [3.394, 5.438, 18.073], [4.937, 10.003, 14.192], [7.128, 4.002, 12.379], [7.574, 4.102, 14.056], [5.055, 4.807, 17.75], [5.092, 3.903, 10.915], [1.099, 1.687, 14.314], [8.267, 5.794, 14.017], [8.919, 2.403, 15.739], [1.774, 7.361, 15.507], [8.496, 1.379, 17.215], [9.987, 5.111, 13.972], [1.044, 8.881, 17.048], [7.343, 0.197, 18.035]]}, "structure_after_r2SCAN": {"cell_angstrom": [10.5, 10.5, 28.0], "elements": "Si O O O O O O O O O Si Si O Si O O O O O Si O O Si Si Si O O Si O O O O O Si Si Si Si O O O Si O Si O O Si O Si O O O O O O O Si Si O O Si O Si Si O O Si O O O O O Si Hf Hf O Hf Hf O O O Hf O Hf O O O O O O O O O O O Hf Hf O O O O O O O O O O O Hf O O O Hf O Hf Hf O Hf O O Hf O Hf Hf O O Hf O O Hf O O Hf Hf O Hf O O O Hf O Hf O O Hf O O O O O Ho Al O O Al O O Al O Al Ho O Al O Al", "tags": "01001000000011111010000110011010001111010101011010101011001001100001111011121212221222222221112211222112122112121211121212221112211121211112122111111111111111111111", "positions_angstrom": [[1.001, 0.464, 6.02], [0.897, 9.051, 9.538], [0.733, 9.462, 5.394], [10.414, 1.648, 5.679], [2.534, 0.678, 14.435], [9.079, 9.995, 8.358], [3.467, 5.588, 7.233], [7.79, 6.24, 5.032], [2.524, 7.428, 5.407], [0.857, 7.606, 7.345], [3.625, 1.691, 6.484], [9.263, 5.832, 5.615], [2.112, 10.22, 11.48], [3.451, 9.892, 14.367], [6.609, 4.584, 15.502], [0.562, 1.556, 12.576], [4.743, 1.803, 9.789], [1.061, 4.887, 7.582], [1.701, 3.418, 14.383], [0.24, 6.236, 7.975], [2.949, 3.075, 6.971], [9.174, 3.035, 7.712], [0.988, 7.881, 5.743], [6.767, 3.863, 10.767], [3.836, 3.011, 10.307], [4.939, 6.402, 5.084], [7.831, 2.153, 5.654], [1.406, 1.188, 11.281], [0.086, 6.327, 9.609], [4.55, 7.909, 7.164], [4.685, 9.676, 9.877], [6.599, 3.22, 7.712], [0.977, 0.293, 7.626], [2.572, 4.368, 7.845], [5.778, 3.124, 15.404], [0.14, 10.334, 8.914], [10.238, 6.656, 11.196], [7.241, 9.118, 10.208], [10.41, 6.859, 5.022], [5.705, 7.929, 11.855], [3.802, 6.824, 6.199], [7.51, 2.514, 10.084], [9.294, 2.764, 6.088], [7.542, 4.771, 9.574], [5.089, 1.95, 5.816], [5.718, 8.522, 10.37], [3.003, 4.033, 9.352], [7.906, 3.385, 8.689], [2.631, 2.305, 11.154], [3.947, 0.714, 7.717], [3.044, 5.74, 14.6], [9.305, 6.053, 7.239], [0.369, 1.045, 10.002], [6.349, 5.993, 7.194], [0.155, 5.463, 12.229], [2.91, 4.175, 15.085], [7.565, 9.588, 8.688], [6.233, 4.165, 5.257], [0.579, 7.949, 11.788], [6.339, 5.727, 5.588], [6.504, 0.295, 8.462], [4.97, 0.479, 8.934], [1.73, 8.732, 10.917], [2.498, 0.951, 5.572], [7.126, 8.416, 7.669], [6.422, 2.822, 6.125], [9.533, 4.225, 5.363], [8.692, 7.062, 11.423], [5.587, 7.194, 9.456], [9.298, 3.585, 14.162], [2.992, 7.737, 10.964], [5.906, 7.376, 7.899], [1.93, 2.82, 18.546], [8.842, 8.135, 18.633], [3.622, 9.341, 15.959], [8.894, 7.212, 22.282], [5.447, 8.363, 18.548], [1.89, 8.466, 20.697], [3.397, 4.36, 19.139], [1.894, 0.492, 20.892], [3.643, 9.878, 21.181], [5.393, 8.466, 20.699], [8.821, 2.886, 18.565], [0.146, 6.062, 22.705], [3.643, 3.255, 22.652], [8.893, 5.74, 20.896], [0.143, 8.502, 22.654], [5.392, 3.216, 20.696], [7.139, 3.254, 22.652], [7.142, 8.505, 22.657], [3.644, 0.815, 22.706], [0.095, 7.034, 18.804], [3.784, 7.154, 18.642], [0.283, 4.298, 18.895], [3.643, 4.627, 21.181], [0.143, 9.877, 21.184], [9.209, 3.89, 16.817], [2.867, 8.516, 13.686], [0.144, 3.254, 22.65], [7.142, 0.815, 22.71], [1.894, 3.217, 20.696], [7.255, 4.38, 18.861], [0.055, 1.786, 18.625], [3.644, 6.064, 22.708], [1.952, 6.478, 17.246], [8.892, 8.466, 20.699], [5.395, 0.491, 20.892], [10.537, 0.262, 17.186], [7.162, 9.622, 19.138], [5.392, 5.741, 20.892], [3.816, 1.898, 18.8], [7.143, 9.877, 21.186], [10.421, 1.379, 15.387], [1.895, 7.212, 22.279], [3.893, 0.496, 17.28], [5.919, 7.482, 16.753], [7.463, 7.369, 12.93], [8.892, 0.49, 20.896], [7.725, 8.834, 14.198], [5.394, 1.962, 22.279], [7.035, 7.082, 18.926], [8.893, 1.963, 22.281], [5.393, 7.212, 22.282], [7.142, 6.066, 22.706], [8.759, 9.586, 17.25], [6.03, 8.838, 15.155], [5.872, 10.107, 17.056], [0.144, 0.815, 22.706], [1.894, 1.964, 22.279], [3.666, 9.695, 18.832], [0.208, 9.606, 19.068], [10.479, 5.566, 17.264], [7.142, 4.628, 21.181], [2.007, 1.172, 17.224], [0.144, 4.628, 21.18], [5.312, 2.254, 16.715], [8.795, 6.634, 17.121], [7.097, 2.442, 14.687], [6.935, 5.801, 17.236], [1.896, 5.742, 20.889], [1.781, 8.172, 18.56], [3.639, 8.506, 22.651], [8.892, 3.216, 20.697], [5.393, 3.185, 18.615], [2.608, 4.08, 16.762], [7.001, 1.816, 18.806], [4.359, 3.457, 14.693], [5.674, 7.178, 14.128], [0.286, 5.91, 15.25], [3.942, 6.9, 12.668], [3.445, 5.556, 17.822], [5.0, 10.114, 13.992], [7.094, 4.271, 12.281], [7.636, 4.218, 13.915], [5.103, 4.935, 17.519], [5.082, 3.947, 10.877], [1.176, 1.76, 14.157], [8.367, 5.885, 13.937], [8.972, 2.472, 15.507], [1.772, 7.491, 15.265], [8.53, 1.476, 16.976], [10.058, 5.155, 13.821], [1.088, 8.987, 16.787], [7.381, 0.304, 17.782]]}, "notes_on_the_results": {"known_limit": "Where our DFT code holds a lanthanide's 4f shell in the core, it uses pslibrary's PAW files with an added f projector. That projector was set by agreement with VASP, so a repeat in VASP isn't wholly independent. "}, "run_times": ["melt and quench of 2 cells with the learned potential PET-MAD, 64 runs (164 atoms): 3,241 to 6,886 s each on 4 vCPUs (AMD EPYC, Intel Xeon).", "r²SCAN relaxation in our DFT code, 128 runs (164 atoms): 120 to 968 s each on 16 vCPUs (AMD EPYC, Intel Xeon).", "HSE06 single point in our DFT code, 4 runs (164 atoms): 566 to 756 s each on 16 vCPUs (AMD EPYC, Intel Xeon)."]}